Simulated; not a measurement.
{"formula": "Ti2RuPdSb2", "space_group": "I-42d", "property": "quasiparticle band gap", "method": {"name": "G₀W₀ from r²SCAN, without phonons or spin–orbit coupling, but for the values that name the coupling", "program": "dft", "known_error": "In our tests on nine compounds of Fe, Co, Ni, Ru or Pt without moments, whose gaps are under 3 eV, G₀W₀ from r²SCAN missed the measured gap by 0.25 eV on average, and was usually too wide."}, "notes": ["For the gap with spin–orbit coupling, each band edge is moved as the coupling moves it in r²SCAN.", "The DFT code gives the quasiparticle levels, and our own scripts extrapolate them in plane waves and k-points and interpolate them onto a denser mesh of k-points.", "Coordinates of k are in the reciprocal axes of the conventional cell."], "structure": {"cell": {"a": 6.149, "c": 12.252}, "sites": [["Ti", "8d", 0.239, 0.25, 0.125], ["Ru", "4a", 0, 0, 0], ["Pd", "4b", 0, 0, 0.5], ["Sb", "8d", 0.7522, 0.25, 0.125]], "relaxed_in": "r²SCAN", "starting_structure": "a calculated one from the Open Quantum Materials Database"}, "values": {"band_gap_eV": 0.91, "gap_type": "indirect", "valence_top_at": "Γ", "conduction_bottom_at": "near k = (0, 0, 0.67)", "least_direct_gap_eV": 1.07, "least_direct_gap_at": "Γ", "numerical_error_eV": 0.06, "quasiparticle_weight_at_valence_top": 0.71, "quasiparticle_weight_at_conduction_bottom": 0.7, "gap_between_the_same_states_in_r²SCAN_eV": 0.79, "gap_between_the_same_states_with_bare_exchange_eV": 4.5, "band_gap_with_spin_orbit_eV": 0.87, "least_direct_gap_with_spin_orbit_eV": 1.03}, "ground_state": {"method": "r²SCAN", "program": "dft", "energy_above_hull_meV_per_atom": 0, "band_gap_eV": 0.79, "band_gap_with_spin_orbit_eV": 0.75, "magnetic_order": "none"}, "notes_on_the_results": {"notes": ["On 64 k-points, with the screening and the empty bands cut off at 100 eV, G₀W₀'s gap is an unconverged 0.98 eV. Extrapolating the mesh, from 32 and 64 points, changes that by 0.00 eV. Extrapolating the basis, by runs with harder PAW files and cutoffs of up to 260 eV on a coarser mesh, and by a remainder that is fitted to higher cutoffs in small cells, changes it by −0.07 eV. An edge lies between the mesh's points, where the correction is interpolated. The numerical error is about ±0.06 eV, mostly from the basis."]}, "run_times": {"this_property": ["G₀W₀@r²SCAN quasiparticle energies with their ground state, 3 runs (12 atoms): from 27 s (32 k-points, 614 bands, 100 eV screening cutoff) to 57 s (4×4×4 k-mesh, 614 bands, 100 eV screening cutoff) on 16 vCPUs (AMD EPYC), summing to 2.1 min.", "G₀W₀@r²SCAN quasiparticle energies with their ground state, 3 runs (12 atoms, 4 k-points): from 22 s (666 bands, 105 eV screening cutoff) to 45 s (1,215 bands, 165 eV screening cutoff) on 4 vCPUs, summing to 94 s.", "r²SCAN single point with band energies, 2 runs (12 atoms, 5×5×5 k-mesh): 14 s (bands at 2 k-points) and 19 s (bands at 7 k-points) on 4 vCPUs (AMD EPYC).", "r²SCAN+SOC single point with band energies (12 atoms, 75 k-points, with a search for the band edges over many further k-points): 21 s on 16 vCPUs (Intel Xeon).", "Together these used 48 vCPU-minutes."]}}